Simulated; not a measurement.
{"formula": "Ba4SrRu3O12", "space_group": "P6_3mc", "property": "refractive index and optical absorption", "method": {"name": "r²SCAN by independent particles, moved to HSE06's gap, without excitons, local fields, phonons or spin–orbit coupling", "program": "dft", "known_error": "We have no test on magnets, and in our tests on 54 other crystals with direct gaps over 1.2 eV, it missed the refractive index measured below the gap by 3% on average."}, "notes": ["The onsets share the error of HSE06's gap. In our one test on a magnet of a 4d or 5d metal HSE06's gap was about 2 eV wider than the measured one, and in 44 magnetic insulators of 3d metals it missed by 0.7 eV on average.", "Coordinates of k are in the reciprocal axes of the conventional cell.", "The remaining notes are on the crystal's structure and ground state.", "r²SCAN can choose the wrong magnetic order, or give one to a crystal that really has none."], "caution": "Some of these results are doubtful; see the notes after them.", "values": {"refractive_index_at_long_wavelengths": 2.45, "electronic_permittivity": 5.99, "refractive_index_at_589_nm": 3.07, "refractive_index_at_589_nm_by_polarisation": {"across c": 2.91, "along c": 3.35}, "birefringence_at_long_wavelengths": 0.177, "birefringence_at_589_nm": 0.437, "abbe_number": null, "onset_of_direct_absorption_at_1_per_μm_eV": 1.89, "onset_above_band_gap_eV": 0.18, "onset_of_direct_absorption_at_10_per_μm_eV": 2.18, "direct_absorption_at_589_nm_per_μm": 5.2, "efficiency_of_an_ideal_solar_cell_0.5_μm_thick_by_direct_absorption_percent": 20.9}, "structure": {"cell": {"a": 5.878, "c": 19.72}, "sites": [["Ba", "2a", 0, 0, 0], ["Ba", "2b", "1/3", "2/3", 0.1241], ["Ba", "2b", "1/3", "2/3", 0.3439], ["Ba", "2b", "1/3", "2/3", 0.738], ["Sr", "2b", "1/3", "2/3", 0.9311], ["Ru", "2a", 0, 0, 0.1725], ["Ru", "2a", 0, 0, 0.303], ["Ru", "2b", "1/3", "2/3", 0.5594], ["O", "6c", 0.1549, 0.8451, 0.855], ["O", "6c", 0.1555, 0.8445, 0.2352], ["O", "6c", 0.1662, 0.8338, 0.6195], ["O", "6c", 0.486, 0.514, 0.507]], "relaxed_in": "r²SCAN", "starting_structure": "a guess, made by putting other elements into another crystal's structure, and relaxing or resizing it with learned potentials"}, "ground_state": {"method": "r²SCAN", "program": "dft", "energy_above_hull_meV_per_atom": 5, "magnetic_order": "ferrimagnetic"}, "notes_on_the_results": {"notes": ["Every transition is moved up by 1.12 eV, which makes the least direct gap 1.83 eV, as in HSE06. The band gap in HSE06 is 1.71 eV, and without a phonon or the flip of a spin nothing is absorbed between the two.", "The transition across r²SCAN's least direct gap, at a point near k = (0.37, 0.24, 0), is forbidden or nearly so: its Kane energy 2|p|²/m is under 0.01 eV. The first transition at that point whose mean Kane energy is 1 eV or more lies 2.27 eV higher.", "Some polarisation reaches 1 per μm at 1.86 eV, and at 2.04 eV all of them do, a spread of 0.19 eV. By axis, it is first reached at 2.04 eV across c and 1.86 eV along c. In between, the strongest absorption falls back to 0.80 per μm, at 1.98 eV.", "Up to 9 eV, the mean ε₂, smoothed by 0.1 eV, has 6 peaks, of which the lowest in energy and the most prominent are 3.1 at 2.3 eV, 6.5 at 2.7 eV, 5.1 at 5.7 eV and 6.5 at 7.3 eV.", "Light of 589 nm lies above the direct gap, so the index there is the real part of a complex one, which we haven't tested and which can change fast with the wavelength. The mean index rises by 0.5275 from 656 to 486 nm, for an Abbe number of 3.9, which doesn't count, since the crystal absorbs at or near those wavelengths.", "Sunlight (AM1.5G) offers 22.3 mA/cm² above the band gap of 1.71 eV, of which a film 500 nm thick on a mirror, with no reflection at its front, absorbs 16.2 by direct transitions. With only the radiative loss of a perfect absorber with that gap, a film's efficiency would be 20.9%. That is as uncertain as the absorption near the edge.", "The shift exceeds the gap that it corrects, so the strength of the absorption near the edge is uncertain. Where that absorption is strong, the index is uncertain too, even at long wavelengths. In a magnet one shift for all transitions is crude, and those within an ion's own shell, which colour many such crystals, are missing.", "The remaining notes are on the crystal's structure and ground state.", "Without a U, the gap in r²SCAN of a compound with moments on an open d shell can be several times too narrow.", "The ground state leaves out spin–orbit coupling, which is strong on Ru, and can change or remove the moments, and with them the order and any gap."]}, "run_times": {"this_property": ["HSE06 single point with band energies (40 atoms, 32 k-points, bands at 3 k-points, spin-polarised): 2.1 min on 32 vCPUs (AMD EPYC).", "r²SCAN single point with independent-particle optics (40 atoms, 96 k-points, 376 bands, k·p interpolation between the k-points, spin-polarised): 3.9 min on 16 vCPUs (AMD EPYC).", "r²SCAN single point with independent-particle optics (40 atoms, 96 k-points, 1 k-point for the optics, 132 empty bands, spin-polarised): 2.9 min on 16 vCPUs (AMD EPYC).", "Together these used 2.9 vCPU-hours."]}}